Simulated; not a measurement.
{"formula": "RbEu3F10", "space_group": "Fm-3m", "property": "lattice thermal conductivity", "of": {"temperature_K": 300}, "method": {"name": "the phonons' Boltzmann equation with three-phonon, four-phonon and isotope scattering but none by spins, and wave-like tunnelling between branches, on forces from r²SCAN", "program": "The DFT code, phono3py 4.13 and FourPhonon 1.3, with our own scripts for the force constants", "known_error": "In our test of r²SCAN near 300 K on 7 crystals with such strongly damped phonons, it was typically a factor of 1.4 from the measured value, and mostly too low. None of those was a metal or a magnet, or held hydrogen."}, "notes": ["The conductivity is a mean over directions, for the perfect lattice as it is at 0 K, whether or not that survives to this temperature.", "The force constants were fitted to the forces in 28 randomly displaced supercells, with Born charges found by perturbation theory with PBEsol+U, on the crystal as relaxed in that, with a U of 8.8 eV on Eu.", "The forces are those of the ferromagnetic state that was calculated, at 0 K. Heat that the spins carry is left out, and so is their scattering of phonons. That scattering would lower the lattice's part, above all where the spins are disordered. In our test at 300 K, MnF₂, MnO and MnTe, and NiO and Fe₂O₃ with a U, came out at 0.7 to 1.4 times their measured conductivities, but Cr₂O₃ at 3.4 times.", "The strongest bonds set the cubic forces' share, which says little of a loosely held atom.", "The carriers' medians are weighted by the heat that each mode carries, and that of the free path needn't be the product of the other two. These medians follow whichever modes still carry the heat, so more scattering can raise them.", "Branches are counted from the lowest at each wavevector.", "The phonons' mesh has 125 wavevectors, and a listed mode's share of the heat is that of all its equivalent wavevectors together. The modes nearest Γ also stand for the longer waves that the mesh misses, so their shares, and those of the lowest frequencies, depend on the mesh. The four-phonon rates are sampled at random, so the lifetime and share of a mode that is scattered mostly that way can be far off.", "Tunnelling between branches is in the conductivity, and is left out of the shares of the heat and of the medians.", "An element's sites are numbered in the order in which the structure lists them.", "The heat capacity and the diffusivity too are the vibrations' alone.", "Wavevectors q are in the reciprocal axes of the conventional cell.", "The remaining notes are on the crystal's structure and ground state.", "r²SCAN puts Eu's filled 4f levels too high, which narrows the gap of a compound of divalent Eu or closes it, and its volume can be 5% too small. It also binds trivalent Eu too weakly, by about 0.6 eV for each Eu atom beyond its usual error, in our test against measurement.", "Beside the open 4f shell of trivalent Ce, Eu or Yb, the gap in r²SCAN usually opens at the 4f levels, and was 4 to 8 times too narrow in our tests on five oxides.", "r²SCAN can choose the wrong magnetic order, or give one to a crystal that really has none."], "caution": "Some of these results are doubtful; see the notes after them.", "values": {"conductivity_W_per_m_K": 2.1, "isotopically_pure_conductivity_W_per_m_K": 2.1, "conductivity_in_100_nm_grains_W_per_m_K": 1.7, "frequency_below_which_heat_is_carried_in_100_nm_grains_cm-1": {"50%": 47, "90%": 179}, "percent_of_heat_by_the_lowest_three_branches_in_100_nm_grains": 52, "lattice_thermal_diffusivity_mm2_per_s": 0.85, "isochoric_heat_capacity_MJ_per_m3_K": 2.5, "heat_carriers": {"median_free_path_nm": 21, "median_speed_km_per_s": 2.2, "median_lifetime_ps": 8.0, "percent_of_heat_capacity_that_carries_half_the_heat": 0.57}, "frequency_below_which_heat_is_carried_cm-1": {"50%": 46, "90%": 129}, "percent_of_heat_by_frequency_cm-1": {"0 to 40": 40, "40 to 60": 35, "60 to 80": 7, "80 to 100": 4, "100 to 120": 3, "120 to 140": 1, "140 to 160": 1, "160 to 180": 1, "180 to 200": 3, "over 200": 5}, "percent_of_heat_by_branch": {"1": 27, "2": 29, "3": 3, "4": 10, "5": 2, "6": 7, "7 to 84": 22}, "modes_that_carry_the_most_heat": [{"branch": 2, "at": "q = (1/5, 1/5, 1/5)", "equivalent_wavevectors": 8, "frequency_cm-1": 24, "speed_km_per_s": 2.3, "lifetime_ps": 33, "percent_of_heat": 11.5}, {"branch": 1, "at": "q = (1/5, 1/5, 1/5)", "equivalent_wavevectors": 8, "frequency_cm-1": 24, "speed_km_per_s": 2.3, "lifetime_ps": 33, "percent_of_heat": 11.5}, {"branch": 4, "at": "q = (2/5, 0, 0)", "equivalent_wavevectors": 6, "frequency_cm-1": 52, "speed_km_per_s": 4.2, "lifetime_ps": 8.7, "percent_of_heat": 7.4}, {"branch": 2, "at": "q = (3/5, 1/5, 1/5)", "equivalent_wavevectors": 24, "frequency_cm-1": 46, "speed_km_per_s": 2.2, "lifetime_ps": 9.5, "percent_of_heat": 6.4}, {"branch": 6, "at": "q = (1/5, 1/5, 1/5)", "equivalent_wavevectors": 8, "frequency_cm-1": 47, "speed_km_per_s": 4.4, "lifetime_ps": 4.8, "percent_of_heat": 6.3}, {"branch": 2, "at": "q = (2/5, 0, 0)", "equivalent_wavevectors": 6, "frequency_cm-1": 30, "speed_km_per_s": 2.5, "lifetime_ps": 19, "percent_of_heat": 5.8}, {"branch": 1, "at": "q = (2/5, 0, 0)", "equivalent_wavevectors": 6, "frequency_cm-1": 30, "speed_km_per_s": 2.5, "lifetime_ps": 19, "percent_of_heat": 5.8}, {"branch": 1, "at": "q = (2/5, 2/5, 0)", "equivalent_wavevectors": 12, "frequency_cm-1": 37, "speed_km_per_s": 2.0, "lifetime_ps": 17, "percent_of_heat": 5.4}], "heat_capacity_weighted_anharmonic_linewidth_percent_of_frequency": 4.0, "cubic_forces_at_classical_thermal_displacements_percent_of_harmonic": 20, "four_phonon_percent_of_heat_carrying_phonons_scattering": 17, "tunnelling_percent_of_conductivity": 20}, "structure": {"cell": {"a": 11.85}, "sites": [["Rb", "8c", 0.25, 0.25, 0.25], ["Eu", "24e", 0.2601, 0, 0], ["F", "32f", 0.3886, 0.3886, 0.3886], ["F", "48h", 0, 0.1652, 0.1652]], "relaxed_in": "r²SCAN", "starting_structure": "a measured one from the Crystallography Open Database"}, "ground_state": {"method": "r²SCAN", "program": "dft", "energy_above_hull_meV_per_atom": 0, "magnetic_order": "ferromagnetic", "kind_of_order_is_decided_in_this_method": false}, "notes_on_the_results": {"notes": ["The conductivity would be 20% higher without four-phonon scattering, and unchanged in the relaxation-time approximation.", "Our own correction for the longest sound waves, which phono3py's mesh samples poorly, gives 17% of the conductivity.", "The grains' walls are taken to scatter every phonon. The conductivity in grains includes 0.43 W/(m K) of tunnelling, which was calculated again with the walls' scattering added to the modes' widths.", "Tunnelling isn't calculated again for the mean values without four-phonon scattering and with one isotope of each element, but is held at 0.43 W/(m K).", "By the fitted force constants, the lowest optical mode at Γ is 38 cm⁻¹, with 65% of its kinetic energy on Eu and 35% on F (31% on F2); and the lowest mode of the waves that double the cell, at X, is 43 cm⁻¹, moving the atoms mostly across the wavevector, with 68% of its kinetic energy on Eu and 32% on F (28% on F2). Under 40 cm⁻¹ the fit can be off by tens of cm⁻¹, and can hide a weak instability. A mode can be low because its atoms are heavy, so these shares needn't show which atom is held most loosely.", "At 300 K its phonons are strongly damped. Heat then also shifts their frequencies, which is left out, and can change the value by a third or more.", "A separate calculation of its harmonic spectrum, by frozen waves, found no imaginary mode at its own wavevectors.", "The remaining notes are on the crystal's structure and ground state.", "Its Eu has a moment of about 6 μB, which marks it as trivalent, or nearly so. The real trivalent ion has no moment in its ground state, since its orbital moment, which is left out here, cancels its spin. r²SCAN also puts its one empty majority-spin 4f level at or just above the Fermi level, which closes any real gap or makes it far too narrow.", "The magnetic order is undecided, since the lowest states are too close to rank with confidence."]}, "run_times": {"this_property": ["Drawing of randomly displaced supercells: 2 s on 4 vCPUs (Intel Xeon).", "r²SCAN single point, 32 runs (spin-polarised): from 38 s (84 atoms, 4 k-points) to 5.8 min (140 atoms, 12 k-points) on 16 vCPUs (AMD EPYC), summing to 70 min.", "PBEsol+U single point, 3 runs (28 atoms, spin-polarised): from 12 s (3×3×3 k-mesh) to 26 s (5×5×5 k-mesh) on 4 vCPUs (AMD EPYC), summing to 55 s.", "PBEsol+U search for the lowest filling of the orbitals (28 atoms, 2×2×2 k-mesh, spin-polarised, light settings): 75 s on 4 vCPUs (AMD EPYC).", "PBEsol+U relaxation (28 atoms, 3×3×3 k-mesh, spin-polarised, 5 steps): 9 s on 16 vCPUs (AMD EPYC).", "PBEsol+U single point with band energies (28 atoms, 5×5×5 k-mesh, bands at 22 k-points, spin-polarised): 21 s on 16 vCPUs (AMD EPYC).", "PBEsol+U single point with band energies (28 atoms, 5×5×5 k-mesh, bands at 2 k-points, spin-polarised): 27 s on 4 vCPUs (AMD EPYC).", "PBEsol+U DFPT permittivity and Born charges with their ground state (28 atoms, 3×3×3 k-mesh, spin-polarised): 1.8 min on 16 vCPUs (AMD EPYC).", "phono3py and FourPhonon, phonon Boltzmann transport with three-phonon scattering and randomly sampled four-phonon processes, after a fit of force constants to given forces (28 atoms, 125 three-phonon q-points): 75 s on 16 vCPUs (AMD EPYC).", "Together these used 20 vCPU-hours."]}}